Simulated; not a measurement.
{"film": "amorphous In₂O₃", "defect": "one added H", "method": "Plane-wave PAW DFT in VASP 6.6.1, with the potentials In_d, Ga_d_GW, Zn, O and H, at 450 eV, in a periodic amorphous cell of about 72 metal atoms, made self-consistent at the one k-point (¼, ¼, ¼). Each run begins with a rough one in PBEsol, which in a charged cell gives a BRMIX warning, as it starts from neutral atoms. Every run is a single point at a structure that r²SCAN relaxed in our DFT code, in a cell that a learned potential had quenched. A defect's structure is a minimum from a search about one site. It needn't be the lowest there, nor its charge the stable one. The cell has one defect for about 100 O, and a uniform background cancels any charge. Its O are matched to the perfect film's by the least movement, which also names any vacant site, and a distance from the defect is from the nearest of that site and its H. The O K edge is the absorption of X-rays by one O's 1s electron, in the dipole approximation, as the mean of three polarisations. The cell is made self-consistent, without spin, with a whole 1s electron or half of one taken from that O and from the cell, in the meta-GGA r²SCAN or LAK. With that density held, the empty levels are found at four special k-points. A line's energy is its level, plus the cost in total energy of the whole hole in the same functional, plus one constant for each method, which puts crystalline ZnO's highest peak at 537.6 eV, the median of seven published spectra, which span 1.1 eV. Lines are Gaussians, 1 eV wide at half height, and there are no vibrations or excitations of a second electron. Everything is for 528 to 548 eV. The edge is where the cross-section first reaches 0.25 Mb, the mean energy is weighted by it, and a peak is a maximum that stands out by 3% of the highest. An initial-state shift is the depth of r²SCAN's 1s level with no hole, less the mean in the perfect cell. For that, the levels of the half of the atoms that lie furthest from the defect are aligned with the perfect cell's. The O is the hydroxyl's, or at a vacancy the one within 4 Å whose level the vacancy changes most, up or down. It's compared with the O at the same site of the perfect film. A film's spectrum would be the mean over all its O. The initial-state shifts aren't corrected for the charged defect's periodic images or background. In, Ga and Zn count as bonded to O within 2.65, 2.35 and 2.5 Å, and to H within 2.45, 2.2 and 2.25, and H to O within 1.3.", "film's_making": "The film is modelled by 7 cubic, periodic and stoichiometric cells of 180 atoms, with no surface and no hydrogen of their own. A learned potential cooled each from a melt, at 30 K/ps from 1,900 to 700 K, at no pressure. Most compositions were cooled more slowly, but those like this one then tend to crystallise. 5 more of this film's cells were dropped for beginning to crystallise. r²SCAN relaxed the cells to zero pressure, though a cube keeps a shear stress of about 1 GPa, and aged them: it put a vacancy (neutral, and +2) or a proton at each O, or a hydride beside each metal atom, relaxed, undid that and relaxed again, and kept any form that was over 0.04 eV lower with no O–O or metal–metal bond. A wider search can still find lower ones. A sputtered or ALD film isn't made so, and its structure may differ.", "known_errors": "At three sites in r²SCAN with a whole hole, a 3×3×3 mesh in place of the four k-points changed the cross-section by 1% on average, and moved the edge and peaks by at most 0.1 eV, though a faint peak can come or go. No larger cell was tried, and no second code has repeated a spectrum.", "lab_check": "Six measured peaks of crystalline β-Ga₂O₃, In₂O₃ and Mg(OH)₂ were compared with our nearest ones. On the scale that we had fixed beforehand, from the highest peaks of ZnO and MgO, r²SCAN's with a whole hole were 1.0 eV off on average, or 30% of the peaks' spacing, which misses our bar of 15%. That matched different peaks of MgO, so after seeing the spectra we set the scale here on ZnO alone. On it the miss is 0.5 eV (15%) with a whole hole in either functional, which is no fresh test. Half a hole does as well on the oxides, but gives no separate first peak in the hydroxide. The heights weren't checked, and we found no measured spectrum of a film like these or of a defect.", "series": "O K edges: added H atoms in amorphous In₂O₃", "cell": {"name": "cell 1, site 115", "atoms_with_no_defect": "In72 O108", "side_Å": 13.46, "film's_density_g/cm³": 6.77}, "charge": "+1", "hydrogen_is": "a hydroxyl", "atoms_within_4_Å_of_the_defect_or_described_below,_by_their_numbers_in_this_cell,_xyz_in_Å": "H 180: 0.00 0.00 0.00; O 158: 0.20 0.29 0.94; O 141: -0.37 -0.77 -1.40; In 37: -1.41 -2.07 -0.12; In 9: 1.63 -0.67 -1.82; In 41: 1.63 1.93 0.93; O 176: 2.62 0.62 -0.47; O 127: -2.66 -0.46 0.54; In 67: -1.68 1.27 1.82; In 6: 0.83 -1.02 2.57; O 104: -0.45 2.22 -1.83; O 115: -0.30 -2.42 1.62; O 152: -0.20 2.91 1.14; In 45: -0.91 0.55 -3.03; O 121: 2.49 -2.27 -0.77; O 78: -0.54 0.43 3.47; O 172: 1.32 0.88 -3.23; O 84: -2.79 2.40 0.30; O 139: 2.91 -1.37 2.20; O 169: -2.97 0.29 -2.57; In 64: -3.83 0.90 -0.69", "O": "atom 158", "is": "a hydroxyl's O", "neighbours_(and_how_many_O_each_metal_has)": "In at 2.18 Å (5 O), In at 2.19 Å (5 O), In at 2.29 Å (7 O); H at 1.001 Å", "from_the_defect_Å": 1.0, "in_the_perfect_film": "In at 2.09 Å (5 O), In at 2.12 Å (5 O), In at 2.23 Å (7 O)", "moved_from_there_Å": 0.09, "initial-state_shift_in_r²SCAN_eV": 0.74, "of_which_the_change_from_the_perfect_film_eV": 1.27, "absorption_in_the_perfect_film": {"cross-section_in_Mb_at_every_0.5_eV_from_528_eV": {"r²SCAN, whole hole": "0.00 0.00 0.00 0.02 0.06 0.13 0.25 0.46 0.73 0.99 1.00 0.74 0.50 0.40 0.38 0.44 0.58 0.67 0.66 0.65 0.69 0.72 0.77 0.79 0.70 0.55 0.40 0.33 0.32 0.33 0.31 0.31 0.33 0.35 0.39 0.44 0.48 0.49 0.46 0.43 0.40", "r²SCAN, half a hole": "0.00 0.00 0.02 0.05 0.10 0.18 0.31 0.47 0.73 1.06 1.15 0.86 0.60 0.50 0.46 0.55 0.67 0.70 0.69 0.73 0.77 0.85 0.97 1.02 0.89 0.66 0.49 0.43 0.42 0.40 0.38 0.38 0.39 0.41 0.45 0.50 0.53 0.53 0.51 0.48 0.46", "LAK, whole hole": "0.00 0.00 0.00 0.02 0.06 0.13 0.26 0.46 0.70 0.94 0.96 0.73 0.51 0.40 0.39 0.44 0.57 0.64 0.62 0.62 0.65 0.67 0.72 0.75 0.69 0.55 0.40 0.33 0.31 0.32 0.30 0.31 0.33 0.35 0.39 0.44 0.48 0.48 0.45 0.41 0.39"}, "peaks_in_eV_(and_Mb)": {"r²SCAN, whole hole": "532.7 (1.04), 536.6 (0.68), 539.3 (0.80), 546.3 (0.49)", "r²SCAN, half a hole": "532.8 (1.17), 539.4 (1.02), 546.2 (0.53)", "LAK, whole hole": "532.8 (0.99), 536.5 (0.64), 539.4 (0.75), 546.2 (0.48)"}, "edge_eV": {"r²SCAN, whole hole": 530.99, "r²SCAN, half a hole": 530.79, "LAK, whole hole": 530.97}, "mean_energy_eV": {"r²SCAN, whole hole": 538.48, "r²SCAN, half a hole": 538.5, "LAK, whole hole": 538.49}}, "absorption_with_the_defect": {"cross-section_in_Mb_at_every_0.5_eV_from_528_eV": {"r²SCAN, whole hole": "0.00 0.00 0.00 0.00 0.00 0.00 0.00 0.01 0.03 0.09 0.20 0.37 0.60 0.80 0.80 0.65 0.51 0.46 0.53 0.69 0.97 1.23 1.28 1.20 1.05 1.01 0.99 0.80 0.62 0.50 0.37 0.31 0.28 0.29 0.31 0.36 0.40 0.43 0.44 0.43 0.44", "r²SCAN, half a hole": "0.00 0.00 0.00 0.00 0.00 0.00 0.01 0.03 0.07 0.13 0.24 0.38 0.58 0.81 0.81 0.60 0.43 0.36 0.37 0.50 0.72 0.88 1.01 1.11 1.10 1.23 1.41 1.35 1.15 0.87 0.62 0.47 0.41 0.38 0.41 0.45 0.48 0.50 0.50 0.52 0.53", "LAK, whole hole": "0.00 0.00 0.00 0.00 0.00 0.00 0.00 0.01 0.03 0.07 0.17 0.33 0.54 0.75 0.83 0.73 0.58 0.48 0.53 0.68 0.94 1.16 1.22 1.16 1.01 0.94 0.94 0.80 0.64 0.52 0.40 0.31 0.28 0.28 0.30 0.34 0.39 0.42 0.43 0.42 0.44"}, "peaks_in_eV_(and_Mb)": {"r²SCAN, whole hole": "534.7 (0.83), 538.9 (1.28)", "r²SCAN, half a hole": "534.7 (0.85), 541.1 (1.42)", "LAK, whole hole": "534.9 (0.83), 538.9 (1.22)"}, "edge_eV": {"r²SCAN, whole hole": 533.17, "r²SCAN, half a hole": 533.06, "LAK, whole hole": 533.27}, "mean_energy_eV": {"r²SCAN, whole hole": 539.71, "r²SCAN, half a hole": 540.25, "LAK, whole hole": 539.72}}, "change_from_the_perfect_film_eV": {"edge": {"r²SCAN, whole hole": 2.18, "r²SCAN, half a hole": 2.27, "LAK, whole hole": 2.3}, "mean energy": {"r²SCAN, whole hole": 1.22, "r²SCAN, half a hole": 1.75, "LAK, whole hole": 1.24}}, "run_times": ["r²SCAN ground state, with core levels and field gradients, in VASP, 2 runs (180 to 181 atoms): 620 to 704 s each on 16 vCPUs (AMD EPYC, Intel Xeon).", "r²SCAN single point with a core hole, and its absorption at that density, in VASP, 2 runs (180 to 181 atoms): 2,391 to 2,693 s each on 16 vCPUs (AMD EPYC, Intel Xeon).", "r²SCAN single point with half a core hole, and its absorption at that density, in VASP, 2 runs (180 to 181 atoms): 2,275 to 2,680 s each on 16 vCPUs (AMD EPYC).", "LAK single point with a core hole, and its absorption at that density, in VASP, 2 runs (180 to 181 atoms): 2,198 to 2,228 s each on 16 vCPUs (AMD EPYC, Intel Xeon).", "LAK ground state, with core levels and field gradients, in VASP, 2 runs (180 to 181 atoms): 1,010 to 4,996 s each on 16 vCPUs (AMD EPYC)."]}